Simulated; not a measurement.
{"formula": "CoIrF6", "space_group": "R-3", "property": "infrared spectrum", "method": {"name": "r²SCAN+U (U = 2.3 eV on Co), from the harmonic vibrations at Γ and the Born charges, with those charges from Berry phases, and with the electronic permittivity in HSE06", "program": "dft", "known_error": "In our tests of r²SCAN on 200 measured infrared and Raman lines of 41 crystals, half of the frequencies were within 1.6% and nine in ten within 7%, soft ones worst, but no intensity was compared with a measurement; none of those tests was on a magnet."}, "notes": ["In our tests HSE06's electronic permittivity was 5% below the measured one in MnO, and 7 to 25% below PBEsol+U's in four oxides.", "By symmetry, the optical modes are 3Ag + 3Eg, seen in Raman spectra alone; and 4Au + 4Eu, seen in infrared spectra alone.", "Only a few kinds of bond are examined in naming a mode's motion, so it may also stretch others.", "The magnetic order has less symmetry than the atoms, and the modes are averaged over its domains, so any splitting that it causes is left out.", "The lines are at their harmonic, transverse frequencies. Stability away from Γ wasn't calculated. Intensities are areas, averaged over directions and for a mole of the formula as it's written. A relative one has the largest as 100, and is null where symmetry forbids the line. Brackets give the direction of the field that is absorbed. Only the main shares of the kinetic energy are given.", "The values leave out spin–orbit coupling.", "The remaining notes are on the crystal's structure and ground state.", "With spin–orbit coupling a gap in r²SCAN+U is usually too narrow, so it needn't be nearer the real one than the gap without.", "The magnetic orders were compared without spin–orbit coupling, which is strong on Ir, and can change which is lowest.", "r²SCAN+U can choose the wrong magnetic order, or give one to a crystal that really has none."], "caution": "The crystal's structure or ground state is in some doubt; see the notes after the results.", "structure": {"cell": {"a": 5.02, "c": 13.694}, "sites": [["Co", "3a", 0, 0, 0], ["Ir", "3b", 0, 0, 0.5], ["F", "18f", -0.0098, 0.3477, 0.7512]], "relaxed_in": "r²SCAN+U (U = 2.3 eV on Co)", "starting_structure": "a calculated one from the Open Quantum Materials Database"}, "values": {"infrared_active_lines": 8, "strongest_line_cm-1": 554, "its_intensity_km_per_mol": 1086, "total_intensity_km_per_mol": 2118, "highest_polar_longitudinal_frequency_cm-1": 648, "lines": [{"frequency_cm-1": 146, "symmetry": "Eg", "relative_intensity": null, "raman_active": true, "kinetic_energy": "F 100%"}, {"frequency_cm-1": 193, "symmetry": "Au (∥ c)", "relative_intensity": 9, "raman_active": false, "kinetic_energy": "Co 65%, F 30%"}, {"frequency_cm-1": 196, "symmetry": "Eu (⊥ c)", "relative_intensity": 7, "raman_active": false, "kinetic_energy": "F 63%, Co 34%"}, {"frequency_cm-1": 219, "symmetry": "Eu (⊥ c)", "relative_intensity": 1, "raman_active": false, "kinetic_energy": "F 50%, Co 29%, Ir 22%"}, {"frequency_cm-1": 223, "symmetry": "Ag", "relative_intensity": null, "raman_active": true, "kinetic_energy": "F 100%"}, {"frequency_cm-1": 244, "symmetry": "Au (∥ c)", "relative_intensity": 2, "raman_active": false, "kinetic_energy": "F 75%, Ir 24%"}, {"frequency_cm-1": 249, "symmetry": "Ag", "relative_intensity": null, "raman_active": true, "kinetic_energy": "F 100%"}, {"frequency_cm-1": 262, "symmetry": "Eg", "relative_intensity": null, "raman_active": true, "kinetic_energy": "F 100%"}, {"frequency_cm-1": 348, "symmetry": "Au (∥ c)", "relative_intensity": 5, "raman_active": false, "kinetic_energy": "F 79%, Co 18%", "motion": "stretches Co–F"}, {"frequency_cm-1": 357, "symmetry": "Eu (⊥ c)", "relative_intensity": 15, "raman_active": false, "kinetic_energy": "F 71%, Co 21%", "motion": "stretches Co–F"}, {"frequency_cm-1": 534, "symmetry": "Eg", "relative_intensity": null, "raman_active": true, "kinetic_energy": "F 100%", "motion": "stretches Ir–F"}, {"frequency_cm-1": 552, "symmetry": "Au (∥ c)", "relative_intensity": 56, "raman_active": false, "kinetic_energy": "F 85%, Ir 15%", "motion": "stretches Ir–F"}, {"frequency_cm-1": 554, "symmetry": "Eu (⊥ c)", "relative_intensity": 100, "raman_active": false, "kinetic_energy": "F 86%", "motion": "stretches Ir–F"}, {"frequency_cm-1": 619, "symmetry": "Ag", "relative_intensity": null, "raman_active": true, "kinetic_energy": "F 100%", "motion": "stretches Ir–F"}]}, "ground_state": {"method": "r²SCAN+U", "program": "dft", "energy_above_hull_meV_per_atom": 0, "magnetic_order": "antiferromagnetic"}, "notes_on_the_results": {"notes": ["The Born charges, as means over directions and each element's atoms, are 2.49 for Co, 3.76 for Ir and −1.04 for F. A line's dipole needn't follow from the mean Born charges, since their principal values run from −2.17 to −0.45 for F.", "The remaining notes are on the crystal's structure and ground state.", "In its magnetic order, a distortion strains the crystal by up to 1.2% and shifts atoms by up to 0.03 Å, which is averaged out in the structure that is given.", "The crystal has moments on Ir, which has no U, and in our tests on such compounds the gap in r²SCAN+U was typically a third of HSE06's."]}, "run_times": {"this_property": ["r²SCAN+U finite-difference Γ-point phonons with their ground state (16 atoms, 200 k-points, spin-polarised): 14 min on 16 vCPUs (AMD EPYC).", "r²SCAN+U single point with Berry-phase polarisation, 25 runs (16 atoms, 280 k-points, spin-polarised): 24 to 79 s each on 16 vCPUs (AMD EPYC), summing to 27 min.", "HSE06 single point (16 atoms, 48 k-points, spin-polarised): 9.5 min on 16 vCPUs (AMD EPYC).", "HSE06 DFPT permittivity and Born charges with their ground state (16 atoms, 48 k-points, further k-points of its own for the field's response, spin-polarised): 5.1 min on 32 vCPUs (AMD EPYC).", "Together these used 16 vCPU-hours."]}}